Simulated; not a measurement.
{"formula": "CuMgP4O12", "space_group": "C2/c", "property": "relaxed structure and formation energy", "method": {"name": "r²SCAN+U (U = 3 eV on Cu)", "program": "dft", "known_error": "On oxides, oxysalts and halides of mono- and divalent Cu in our tests, each left out of the fit of its elements' energies, it missed measured formation enthalpies by 0.02 eV per atom on average. Its competing phases and elements may have used one too. Put on one zero, their energies agreed within 0.13 meV per atom in nine of ten, but about one magnetic run in fifty ended in another state."}, "notes": ["The hull is built from a list of measured and predicted phases of these elements, in the same method. Most of those were relaxed by a learned potential and then loosely by DFT, which in a few left the potential's cell as it was.", "The energies of the metals with a U, and of O₂, F₂ and Cl₂, each have a shift that is fitted to measured formation enthalpies.", "A label such as P1 counts that element's sites, in the structure's order.", "The formation energy is relative to Cu's fitted energy, hcp Mg, black P (measured enthalpies usually start from red P or else from white P, which lies higher) and O₂'s fitted energy.", "Our list of phases has no other structure of this formula, so none was compared.", "The relaxed crystal is itself among the listed phases, one from the Materials Project.", "In our tests on ten oxides and oxychlorides of divalent Cu, the gap in r²SCAN with a U missed measured ones by 0.4 eV on average, and was from 1.0 too narrow to 0.4 too wide.", "r²SCAN+U can choose the wrong magnetic order, or give one to a crystal that really has none."], "caution": "Some of these results are doubtful; see the notes after them.", "structure": {"cell": {"a": 11.629, "b": 8.337, "c": 9.897, "beta": 119.07}, "sites": [["Cu", "4c", 0.25, 0.25, 0], ["Mg", "4e", 0, 0.5478, 0.25], ["P", "8f", 0.01, 0.2379, 0.4783], ["P", "8f", 0.1962, 0.0102, 0.7064], ["O", "8f", 0.0362, 0.3775, 0.4074], ["O", "8f", 0.0523, 0.2632, 0.9201], ["O", "8f", 0.0749, 0.1097, 0.1531], ["O", "8f", 0.1452, 0.1442, 0.5745], ["O", "8f", 0.1943, 0.4254, 0.8022], ["O", "8f", 0.2217, 0.0781, 0.8563]], "relaxed_in": "r²SCAN+U (U = 3 eV on Cu)", "before_relaxation": {"source": "a calculated one from the Materials Project", "space_group": "C2/c", "cell": {"a": 11.929, "b": 8.378, "c": 10.049, "beta": 118.68}, "sites": [["Cu", "4c", 0.25, 0.25, 0], ["Mg", "4e", 0, 0.5485, 0.25], ["P", "8f", 0.0073, 0.2397, 0.4768], ["P", "8f", 0.195, 0.0116, 0.696], ["O", "8f", 0.0289, 0.3787, 0.4023], ["O", "8f", 0.0491, 0.2647, 0.9169], ["O", "8f", 0.0763, 0.1071, 0.1499], ["O", "8f", 0.1413, 0.1473, 0.5666], ["O", "8f", 0.2016, 0.4242, 0.8227], ["O", "8f", 0.2316, 0.078, 0.8486]]}}, "values": {"formation_energy_eV_per_atom": -2.384, "energy_above_hull_meV_per_atom": 3, "band_gap_eV": 2.45, "gap_is_direct": false, "least_direct_gap_eV": 2.46, "density_g_per_cm3": 3.2, "volume_Å3_per_atom": 11.65, "magnetic_order": "ferromagnetic", "kind_of_order_is_decided_in_this_method": false, "net_moment_μB_per_formula_unit": 1.0, "dimensions_of_bonding": 3, "is_polar": false, "nearest_neighbours_Å": {"P–O": 1.47, "Cu–O": 1.93, "Mg–O": 2.0}, "neighbours": {"Cu": "6 O (2 at 1.93, 2 at 2.04 and 2 at 2.27 Å) [CuO₆ octahedron, uneven bonds, angles 81 to 99°]", "Mg": "6 O (2 at 2.00, 2 at 2.07 and 2 at 2.17 Å) [MgO₆ octahedron, angles 82 to 95°]", "P1 and P2": "4 O at 1.47 to 1.60 Å", "O1": "1 P at 1.47 Å and 1 Mg at 2.00 Å", "O2 and O5": "1 P at 1.49 to 1.51 Å, 1 Cu at 2.04 to 2.27 Å and 1 Mg at 2.07 to 2.17 Å", "O3 and O4": "2 P at 1.59 to 1.60 Å (134 to 142° apart)", "O6": "1 P at 1.48 Å and 1 Cu at 1.93 Å (P–O–Cu 155°)"}, "shortest_distances_of_other_pairs_Å": {"Cu–Mg": 3.23}, "lowest_mixture_of_other_formulas": [{"formula": "CuP2O6", "space_group": "C2/c", "share_of_atoms": 0.5, "formation_energy_eV_per_atom": -2.081, "structure_is_from": "the Materials Project"}, {"formula": "MgP2O6", "space_group": "C2/c", "share_of_atoms": 0.5, "formation_energy_eV_per_atom": -2.693}], "energy_above_that_mixture_meV_per_atom": 3}, "notes_on_the_results": {"notes": ["DFT reaches this structure both by itself and after a learned potential has taken the relaxation's first steps. No distortion of lower symmetry was looked for, except any that an order of spins or orbitals brings, so the crystal may be unstable against one.", "The lowest orders that were compared lie within 1 meV per magnetic atom of each other, so in this method the crystal would order only below about 10 K, if at all, unless other pairs of spins couple more strongly.", "Through its 6 O, Cu shares edges with 2 Mg, and corners with 6 P. Through its 6 O, Mg shares edges with 2 Cu, and corners with 6 P. Through its 4 O, P1 shares corners with 1 Cu, 2 Mg and 2 P (P–O–P 134 to 142°). Through its 4 O, P2 shares corners with 2 Cu, 1 Mg and 2 P (P–O–P 134 to 142°).", "The magnetic order is undecided, since the lowest states are too close to rank with confidence.", "Occupations of the d shells' natural orbitals, out of 1 for each spin, with U = 3 eV on Cu: Cu, majority 1.00 × 2, 0.99 × 3 and minority 1.00 × 2, 0.99 × 2, 0.22.", "The electrons with a U may settle in several states, and this is the lowest that a search found in this cell.", "The band gap is indirect, from Γ to a point near k = (0.49, 0, 0.04). Both edges of the gap belong to the minority spin. The least direct gap within one spin lies at a point near k = (0.33, 0, 0). Here k is in the reciprocal axes of the conventional cell."]}, "run_times": {"relaxation_and_ground_state": ["The learned potential PET-MAD, first guess at the structure, which DFT may not use (36 atoms): 17 s on 4 vCPUs (AMD EPYC).", "r²SCAN+U single point, 18 runs (spin-polarised): from 11 s (36 atoms, 16 k-points, light settings) to 86 s (72 atoms, 64 k-points) on 16 vCPUs (AMD EPYC), summing to 8.5 min.", "r²SCAN+U single point (36 atoms, 30 k-points, light settings): 17 s on 4 vCPUs (AMD EPYC).", "r²SCAN+U search for the lowest filling of the orbitals, 3 runs (36 atoms, 9 k-points, spin-polarised, light settings): 26 s to 1.9 min each on 4 vCPUs (AMD EPYC), summing to 4.0 min.", "r²SCAN+U relaxation, 2 runs (36 atoms, spin-polarised): 58 s (16 k-points, 8 steps) and 63 s (30 k-points, 16 steps) on 16 vCPUs.", "r²SCAN+U single point with band energies, 2 runs (36 atoms, 128 k-points, spin-polarised): 49 s (bands at 27 k-points) and 65 s (bands at 73 k-points) on 16 vCPUs (AMD EPYC).", "Together these used 3.6 vCPU-hours."]}}